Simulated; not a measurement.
{"formula": "Fe3Pt4Cu2", "space_group": "C2/m", "property": "electric field gradients and quadrupole couplings", "method": {"name": "r²SCAN", "program": "dft", "known_error": "These runs use the DFT code's usual PAW data, as the ground state did."}, "notes": ["The gradients are for atoms at rest. Vzz is the tensor's principal value of largest size. A coupling is the size of eQVzz/h, for the isotope's tabulated quadrupole moment Q (Stone, IAEA, INDC(NDS)-0833, 2021). A site's number counts its element's sites in the structure's order.", "Spin–orbit coupling is left out, which can move the gradients at and beside Pt. In our tests it moved some heavy elements' by next to nothing, and Bi's in Bi₂Se₃ by over half.", "The gradients are those of the magnetic state, whose order, uneven filling of the orbitals or slight distortion can give a site a gradient or an asymmetry that the structure's symmetry forbids. Where it makes a site's atoms differ, the largest is given. An NQR line leaves out the hyperfine field of that order, which would split it.", "The remaining notes are on the crystal's structure and ground state.", "r²SCAN puts the magnetic metals Cr, Fe and Co too low in energy beside many of their compounds, so one that has been made can seem unstable, most of all where that element is among its competing phases.", "r²SCAN can give a metal moments that are too large, or that the real one lacks, and can choose the wrong order."], "caution": "Some of these results are doubtful; see the notes after them.", "values": {"sites": {"Fe1": {"Vzz_1e21_V_per_m2": -1.76, "asymmetry": 0.25}, "Fe2": {"Vzz_1e21_V_per_m2": -4.24, "asymmetry": 0.26}, "Pt1": {"Vzz_1e21_V_per_m2": 4.52, "asymmetry": 0.57, "Vzz_axis": "along a"}, "Pt2": {"Vzz_1e21_V_per_m2": 9.16, "asymmetry": 0.21, "Vzz_axis": "at 43° to its shortest bond (to Fe)"}, "Cu": {"Vzz_1e21_V_per_m2": 2.23, "asymmetry": 0.51, "isotope": "63Cu", "quadrupole_coupling_size_MHz": 11.9, "highest_NQR_line_MHz": 6.19}}}, "structure": {"cell": {"a": 8.19, "b": 3.889, "c": 8.019, "beta": 106.4}, "sites": [["Fe", "2a", 0, 0, 0], ["Fe", "4i", 0.343, 0, 0.4377], ["Pt", "4i", 0.0178, 0, 0.3364], ["Pt", "4i", 0.3385, 0, 0.1098], ["Cu", "4i", 0.3224, 0, 0.772]], "relaxed_in": "r²SCAN", "starting_structure": "a calculated one from the Alexandria database"}, "ground_state": {"method": "r²SCAN", "program": "dft", "energy_above_hull_meV_per_atom": 28, "magnetic_order": "ferromagnetic"}, "notes_on_the_results": {"notes": ["By Löwdin's projections in the DFT code, Pt1's d orbitals hold 9.10 electrons, and dxy + dx²−y² − (dxz + dyz)/2 − dz² is −0.03, with z along the axis of Vzz; Pt2's d orbitals hold 9.12 electrons, and dxy + dx²−y² − (dxz + dyz)/2 − dz² is −0.06, with z along the axis of Vzz. These counts move charge from anions to cations, so they compare only between sites with like neighbours, and to about 0.03 electron. A positive imbalance makes Vzz more positive, but uneven p orbitals, which aren't counted, often outweigh it.", "The gradient at Pt1 and Pt2 is what is left of large parts that cancel.", "At Fe1, Fe2 and Cu, a coarser mesh of k-points may change the gradient by up to a quarter, or by 0.04 × 10²¹ V/m² where it is small.", "We haven't compared a gradient at Pt1 and Pt2 with measurement, so the known error doesn't cover it."]}, "run_times": {"this_property": ["r²SCAN single point with electric field gradients (9 atoms, 3,456 k-points, spin-polarised): 4.5 min on 16 vCPUs (Intel Xeon).", "r²SCAN single point with electric field gradients on a coarser k-mesh as a check (9 atoms, 1,536 k-points, spin-polarised): 2.2 min on 16 vCPUs (Intel Xeon).", "r²SCAN single point (9 atoms, 768 k-points, spin-polarised): 96 s on 16 vCPUs (AMD EPYC).", "Together these used 2.2 vCPU-hours."]}}